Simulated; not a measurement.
{"title": "Next cycle's ligand exchange, on β-Si₃N₄(0001) with 6.0 NH₂ and 6.0 NH per nm²: first TaCl₅ binds at N–H and loses Cl as HCl; then NH₃ replaces the grafted group's Cl with NH₂, releasing HCl (four times); and in this step AlMe₃ monomer binds at the grafted group's N–H and loses Me as CH₄", "sort": "next cycle's ligand exchange", "process": "Steps of this sort occur in a precursor's half-cycle of atomic layer deposition. These molecules and this surface are one of many combinations that were calculated for comparison, and need not be a working process.", "equation": "Ta–N–H* + AlMe₃ → Ta–N–AlMe₂* + CH₄", "notation": "A star marks what is bound to the surface. The atoms before a grafted atom count the surface's hydrogens that its ligands have taken, and it may be bonded to more. Me is methyl. AlMe₃ arrives as a monomer. Such compounds can form dimers or chains, and the energies leave out what it takes to part those.", "surface": "β-Si₃N₄(0001) with 6.0 NH₂ and 6.0 NH per nm², carrying the product of N–H* + TaCl₅ → N–TaCl₄* + HCl, and then of N–TaCl₄* + NH₃ → N–TaCl₃(NH₂)* + HCl, and then of N–TaCl₃(NH₂)* + NH₃ → N–TaCl₂(NH₂)₂* + HCl, and then of N–TaCl₂(NH₂)₂* + NH₃ → N–TaCl(NH₂)₃* + HCl, and then of N–TaCl(NH₂)₃* + NH₃ → N–Ta(NH₂)₄* + HCl. Its Ta atom is bonded to one NH of the face's own", "molecules": ["TaCl₅, tantalum pentachloride", "NH₃, ammonia", "AlMe₃, trimethylaluminium (TMA)", "CH₄, methane"], "series": [{"series": "on β-Si₃N₄(0001) with 6.0 NH₂ and 6.0 NH per nm²: first TaCl₅ binds at N–H and loses Cl as HCl; then NH₃ replaces the grafted group's Cl with NH₂, releasing HCl (four times); and in this step AlL₃ binds at the grafted group's N–H and loses L as HL", "what_changes": "the ligand L", "here": "Me (monomer)"}, {"series": "on β-Si₃N₄(0001) with 6.0 NH₂ and 6.0 NH per nm², at a grafted M–NH₂: AlMe₃ monomer binds at N–H and loses Me as CH₄", "what_changes": "the hydroxide or amide that is grafted beneath", "here": "Ta(NH₂)₄"}], "method": {"slab": "The slab was cut from the bulk crystal, with five atomic planes. Its lowest layers are held at the bulk's places, and their cut bonds are capped with H. Its top was annealed with the learned potential PET-MAD-S 1.6, and r²SCAN+rVV10 then chose among several forms. The cell has r²SCAN+rVV10's own lattice constants. The crystal's own narrow channels run straight through the slab, to its held back. For this record DFT relaxed all but the 60 held atoms of the slab's 171 (TaSi₄₅N₇₃H₅₂), in a periodic cell of 13.16 by 13.16 Å at 120° (1.50 nm²) that is 27.5 Å high. Any DFT that went into making the slab beforehand, as for its lattice constants, was done in our DFT code, another plane-wave PAW code.", "dft": "Plane-wave PAW DFT in VASP 6.6.1, with a cutoff of 500 eV, the Γ point alone, Gaussian smearing of 0.01 eV and a dipole correction. Each gas is one molecule in a box, at the same cutoff. The PAW datasets are VASP's Al, C_GW_new, H_GW, N_GW_new, Si and Ta_sv_GW, whose projectors are applied in real space on slabs. Structures were converged on r²SCAN+rVV10's own forces, to 0.03 eV/Å unless a doubt says otherwise, by our optimiser, in which a learned potential only chooses the next point. Each energy is then a single point from a fresh start, with its total moment held at a whole number. Where a closed shell on a slab had orbitals that polarise easily, or a narrow gap, a start with opposed moments was tried too, and a triplet if that won, if the gap was narrow or, in r²SCAN+rVV10, if one atom had filled and empty levels close together. A molecule with a small gap was tried at other total moments. Other methods began from r²SCAN+rVV10's moments, and on a slab kept an open shell's total. The lowest state is given, and that search can miss a lower one. The values in HSE06-D3(BJ), rev-vdW-DF2 and RPBE are such single points on r²SCAN+rVV10's structures, and not those methods' own minima or saddles. RPBE has no dispersion term, so can put a state that dispersion binds, as it does a large adsorbed molecule, far too high. Short launches in RPBE start each run, seed its spins, and print the charges of r²SCAN+rVV10's orbitals, which they then hold still. Their energies and forces, of which VASP can warn, aren't used.", "search": "Paths were searched with the potential PET-MAD (PET-MAD-S 1.6, learned from r²SCAN without spin), with D3(BJ) added. From 8 choices of reacting atoms it relaxed 224 poses with the bonds half made, tried to climb from 32 of them to saddles, and drove the bonds from 20 other starts, and found 49 paths, repeats included. The choices were of these sorts: at an NH₂ bonded to one Ta, with that group's own hydrogen; at an NH₂ bonded to one Ta, with the proton of a neighbour, an NH₂ bonded to one Ta. A second learned potential made 171 further searches for saddles and relaxed 200 poses of the adsorbed gas. The path that is given began as the second potential's proposal. 8 of the lowest paths were then tried in DFT. The record gives one that runs downhill from the gas if there is one, and otherwise the lowest, preferring those without side reactions. Each saddle has a negative curvature in DFT, and was followed down on both sides. A lower path, or another reaction altogether, may exist. Any barrier between the gas and the path's start wasn't searched for in DFT.", "clusters": "A value “on a cluster” is the slab's in HSE06-D3(BJ), plus the named method's less HSE06-D3(BJ)'s on C3H19AlN5Ta, which is cut from each structure around the reacting atoms, with H on its 1 cut bonds. A gas is its own cluster. Those runs are PySCF's, all-electron and scalar-relativistic (X2C), with density fitting and no counterpoise correction. The functionals are in x2c-TZVPPall with added diffuse functions, and the VV10 and rVV10 terms are evaluated on densities that were converged without them. Whatever the cluster leaves out, such as most of a molecule's binding by dispersion, stays the hybrid's. As a test of the cut, the change from r²SCAN+rVV10 to HSE06-D3(BJ) in the barrier differs by 0.00 eV between cluster and slab, or 0% of that value. In six other cases, ωB97M-V's values on a cluster lay a mean 0.07 eV (6%) from its values on the whole slab in our DFT code, mostly binding more, and 0.19 eV (25%) for one adsorption.", "zero_point_terms": "They are harmonic, from the vibrations of 17 atoms at and around the reacting bonds, with all the others held. Each is for r²SCAN+rVV10's own states, and needn't suit a method whose value is between others. DFT's are from central differences of 0.03 Å, which soften the turning of an X–H, so that a free H₂'s or HF's reads up to about 200i cm⁻¹. "}, "known_errors": ["This sort of step missed our check against measurements. Against 4 measured apparent activation energies, of silanes with silica's OH and of water with Al–CH₃, with zero-point terms added, r²SCAN+rVV10 was off by 0.27 eV on average (31% of their mean size), and too low in 2. On the same structures the error was 0.26 eV (30%) in HSE06-D3(BJ), 0.28 eV (33%) in rev-vdW-DF2, 0.48 eV (56%) in RPBE. Of 5 differences over 0.3 eV between those cases, r²SCAN+rVV10 had the right sign in 3, and was off by 0.45 eV (55%) on average. One reference was measured in supercritical CO₂, and one is our slope through two measured rates. No barrier of a metal precursor, or on a nitride, was checked. As a rough test of energies, one molecule's ligand exchanges in r²SCAN+rVV10 released this share of a whole cycle's measured heat, which includes the film's condensation: 72% for Al₂O₃. These checks, and any counts of repeated searches, are from calculations in our DFT code, another code. On our DFT code's structures for 81 cases, VASP's barriers and energies differed from that code's by a mean 0.016 eV in r²SCAN+rVV10 (1.4% of their mean size), by 0.009 eV or less in HSE06-D3(BJ) and RPBE (under 1%), and by 0.031 eV in rev-vdW-DF2 (3%). In the 38 quickest of 64 cases that were repeated whole, r²SCAN+rVV10's values differed by a median 0.013 eV (1%). But three of those searches ended with another path or site, and had values up to fourfold, or 1.5 eV, apart.", "In 97 random steps of this kind, searched with one potential, a second search with twice the tries found a path more than 0.1 eV lower, or one with no barrier, in 16, where barriers averaged 0.9 eV. Three slower ones hadn't ended, and neither search can find a mechanism that wasn't among its routes.", "In our DFT code, a finer k-mesh moved barriers and reaction energies by under 0.01 eV on average (under 1%), and by 0.17 eV at most.", "Energies are electronic ones, extrapolated to no smearing, with no zero-point, thermal or entropy terms and no spin–orbit coupling. They hold for this slab and coverage, and the slab's size wasn't varied for this case."], "reacting_bonds": {"site_and_mechanism": "at an NH₂ bonded to one Ta, with that group's own hydrogen", "bonds_to_form": ["H165–C173", "Al172–N163"], "bonds_to_break": ["N163–H165", "Al172–C173"]}, "outcome": "Two saddles were found on the path.", "values": [{"quantity": "barrier", "definition": "The energy of saddle 2 less that of intermediate 2. It's the path's largest rise from a minimum to a later saddle. In HSE06-D3(BJ), rev-vdW-DF2 and RPBE, another of the path's saddles or minima gives a larger value, which is the one given.", "eV": {"r²SCAN+rVV10": 1.15, "HSE06-D3(BJ)": 1.25, "rev-vdW-DF2": 1.15, "RPBE": 1.32, "ωB97M-V on a cluster": 1.4}, "agreement": "The slab's 3 methods with dispersion span 0.10 eV, or 9% of r²SCAN+rVV10's value.", "zero_point_term_to_add_eV": {"r²SCAN+rVV10": -0.15}}, {"quantity": "saddle's energy from the gas", "definition": "The energy of saddle 2 less that of the reactants apart. It's negative where the saddle lies below the gas's level.", "eV": {"r²SCAN+rVV10": -0.6, "HSE06-D3(BJ)": -0.49, "rev-vdW-DF2": -0.37, "RPBE": 0.65, "ωB97M-V on a cluster": -0.38}, "agreement": "The slab's 3 methods with dispersion agree on the sign, and span 0.23 eV, or 38% of r²SCAN+rVV10's value. RPBE, without dispersion, has the opposite sign to r²SCAN+rVV10.", "zero_point_term_to_add_eV": {"r²SCAN+rVV10": 0.01}}, {"quantity": "reverse barrier", "definition": "The energy of saddle 2 less that of the path's end. It's the largest such rise on the way back from the path's end.", "eV": {"r²SCAN+rVV10": 1.83, "HSE06-D3(BJ)": 1.93, "rev-vdW-DF2": 1.85, "RPBE": 2.28, "ωB97M-V on a cluster": 2.02}, "agreement": "The slab's 3 methods with dispersion span 0.10 eV, or 5% of r²SCAN+rVV10's value.", "zero_point_term_to_add_eV": {"r²SCAN+rVV10": -0.05}}, {"quantity": "adsorption energy", "definition": "The energy of the adsorbed complex less that of the reactants apart. It's negative where the gas binds, before it reacts. Only places near the reacting sites were searched.", "eV": {"r²SCAN+rVV10": -1.74, "HSE06-D3(BJ)": -1.74, "rev-vdW-DF2": -1.52, "RPBE": -0.67, "ωB97M-V on a cluster": -1.74}, "agreement": "The slab's 3 methods with dispersion agree on the sign, and span 0.22 eV, or 13% of r²SCAN+rVV10's value. RPBE, without dispersion, has the same sign as r²SCAN+rVV10.", "zero_point_term_to_add_eV": {"r²SCAN+rVV10": 0.11}}, {"quantity": "reaction energy", "definition": "The energy of the products apart less that of the reactants apart. It's negative where the step releases energy. The surface after was relaxed from this path's end, and may not be in its lowest form.", "eV": {"r²SCAN+rVV10": -2.32, "HSE06-D3(BJ)": -2.31, "rev-vdW-DF2": -2.13, "RPBE": -1.67, "ωB97M-V on a cluster": -2.3}, "agreement": "The slab's 3 methods with dispersion agree on the sign, and span 0.19 eV, or 8% of r²SCAN+rVV10's value. RPBE, without dispersion, has the same sign as r²SCAN+rVV10.", "zero_point_term_to_add_eV": {"r²SCAN+rVV10": 0.04}}, {"quantity": "reaction energy to the lowest product found", "definition": "The same equation's energy, to the lowest product of a separate search over sites and conformers, which a learned potential proposed and DFT relaxed. No path to that product was calculated. This case's series take this value. Its route or site, before it relaxed: at an NH₂ on Ta, with the protons on and beside the graft free to move. In it N104 is bonded to H139, Si91 and Si68; H128 is bonded to N160; N134 is bonded to Si86 and Ta159; H139 is bonded to N104; N160 is bonded to H128, H162, Al172 and Ta159; Al172 is bonded to N160, N169, C173 and C181.", "eV": {"r²SCAN+rVV10": -2.55, "HSE06-D3(BJ)": -2.57, "rev-vdW-DF2": -2.37, "RPBE": -1.96}, "agreement": "The slab's 3 methods with dispersion agree on the sign, and span 0.20 eV, or 8% of r²SCAN+rVV10's value. RPBE, without dispersion, has the same sign as r²SCAN+rVV10."}, {"quantity": "reaction energy before anything leaves", "definition": "The energy of the path's end less that of the reactants apart.", "eV": {"r²SCAN+rVV10": -2.43, "HSE06-D3(BJ)": -2.42, "rev-vdW-DF2": -2.21, "RPBE": -1.63, "ωB97M-V on a cluster": -2.4}, "agreement": "The slab's 3 methods with dispersion agree on the sign, and span 0.22 eV, or 9% of r²SCAN+rVV10's value. RPBE, without dispersion, has the same sign as r²SCAN+rVV10.", "zero_point_term_to_add_eV": {"r²SCAN+rVV10": 0.06}}, {"quantity": "desorption energy of what leaves", "definition": "The energy of the products apart less that of the path's end. It includes the surface's relaxation afterwards, and no barrier to it was searched for.", "eV": {"r²SCAN+rVV10": 0.1, "HSE06-D3(BJ)": 0.11, "rev-vdW-DF2": 0.08, "RPBE": -0.05, "ωB97M-V on a cluster": 0.1}, "agreement": "The slab's 3 methods with dispersion agree on the sign, and span 0.03 eV. RPBE, without dispersion, has the opposite sign to r²SCAN+rVV10.", "zero_point_term_to_add_eV": {"r²SCAN+rVV10": -0.02}}], "rate_constants": {"about": "log₁₀ of rates in s⁻¹ over one saddle at one site, by harmonic transition-state theory. Each takes its method's energies, and r²SCAN+rVV10's quantum vibrations of the atoms that the zero-point terms cover, with those under 50 cm⁻¹ raised to that. The spread is that of the methods with dispersion. It isn't the whole error, since tunnelling, other paths, anharmonic motion and the other atoms' entropy are left out. None is given where a barrier is too low for the theory, or from a molecule that the method binds by under 3kT. They haven't been checked against measurements, and aren't rates of growth or etching.", "tables": [{"of": "From the gas over saddle 2. It's for a free site and an ideal gas at 1 Torr, and holds while adsorbed molecules mostly desorb again. None is given where they would mostly fill the site.", "rates": [{"celsius": 300, "log10_per_second": {"r²SCAN+rVV10": null, "HSE06-D3(BJ)": null, "rev-vdW-DF2": 1.6, "RPBE": -7.3, "ωB97M-V on a cluster": null}}, {"celsius": 400, "log10_per_second": {"r²SCAN+rVV10": 2.9, "HSE06-D3(BJ)": 2.1, "rev-vdW-DF2": 1.2, "RPBE": -6.4, "ωB97M-V on a cluster": 1.3}, "spread_in_decades": 1.7}]}, {"of": "From intermediate 2 over saddle 2. In HSE06-D3(BJ), rev-vdW-DF2 and RPBE another saddle or minimum gives a larger rise, so there the step is probably slower.", "rates": [{"celsius": 100, "log10_per_second": {"r²SCAN+rVV10": -0.8, "HSE06-D3(BJ)": -1.4, "rev-vdW-DF2": 0.1, "RPBE": 1.6, "ωB97M-V on a cluster": -4.0}, "spread_in_decades": 4.1}, {"celsius": 200, "log10_per_second": {"r²SCAN+rVV10": 2.2, "HSE06-D3(BJ)": 1.7, "rev-vdW-DF2": 2.9, "RPBE": 4.0, "ωB97M-V on a cluster": -0.4}, "spread_in_decades": 3.3}, {"celsius": 300, "log10_per_second": {"r²SCAN+rVV10": 4.1, "HSE06-D3(BJ)": 3.7, "rev-vdW-DF2": 4.7, "RPBE": 5.6, "ωB97M-V on a cluster": 2.0}, "spread_in_decades": 2.7}, {"celsius": 400, "log10_per_second": {"r²SCAN+rVV10": 5.5, "HSE06-D3(BJ)": 5.1, "rev-vdW-DF2": 6.0, "RPBE": 6.8, "ωB97M-V on a cluster": 3.7}, "spread_in_decades": 2.3}]}]}, "notes": ["Where two minima follow each other on the path, the saddle between them wasn't located. They can differ in conformation or in bonding.", "In the search for the lowest product the protons around the graft could move. So its bridging N usually keeps both its H atoms, with a neighbouring group having lost one instead, and the graft can gain a further bond to the surface. The equation shows neither.", "HSE06-D3(BJ)'s exact exchange is on VASP's coarser grid (PRECFOCK = Fast). "], "states": {"about": "All of these are r²SCAN+rVV10's, unless a key names another method. An atom's number is its place in the cell, and a bonded neighbour is any atom within about 1.3 times the sum of the covalent radii, which at a saddle can be a mere contact. Energies count from the surface before the step, with any arriving gas far away. An imaginary wavenumber is from DFT's curvature along a direction that the optimiser's model gave, so its size is roughly a lower limit. Stiff vibrations are the harmonic ones above 1300 cm⁻¹, of the atoms around the reacting bonds alone. A slab's gap and edges are those of the whole thin slab at its k-points, surface states and underside included, so they aren't the material's own. Where a molecule has no bound empty level, its LUMO is a state of its box. The dipole is the whole cell's, and is positive where its positive end is on top. Bader's charges are from VASP's smooth valence density, in basins that critic2 found, and in tests lay up to 0.23 e from those of our DFT code (about 6% of Si's, and 10% of H's). ", "in_order": [{"state": "the surface before the step", "is": "a minimum", "lengths_Å": {"N163–H165": 1.01}, "stiff_vibrations_per_cm": [1543, 3456, 3557], "bonded_neighbours_Å": {"N163": "H165 1.01, H164 1.02, Ta159 2.03", "H165": "N163 1.01"}, "bader_charges_e": {"N163": -1.38, "H165": 0.4}, "gap_eV": {"r²SCAN+rVV10": 3.38, "HSE06-D3(BJ)": 4.1}, "band_edges_from_the_vacuum_eV": {"r²SCAN+rVV10": {"highest_filled": -4.36, "lowest_empty": -0.98}, "HSE06-D3(BJ)": {"highest_filled": -4.96, "lowest_empty": -0.86}}, "dipole_e_Å": 0.65}, {"state": "the arriving gas", "is": "a molecule of AlC₃H₉", "lengths_Å": {"Al172–C173": 1.95}, "bonded_neighbours_Å": {"Al172": "C177 1.95, C173 1.95, C181 1.95", "C173": "H176 1.09, H175 1.10, H174 1.10, Al172 1.95"}, "bader_charges_e": {"Al172": 2.25, "C173": -0.64}, "homo_lumo_gap_eV": {"r²SCAN+rVV10": 5.73, "HSE06-D3(BJ)": 6.39}}, {"state": "the adsorbed complex", "is": "a minimum off the path, the lowest that was found with the gas whole, which may lie at another site", "energy_eV": -1.74, "lengths_Å": {"Al172–C173": 1.98, "Al172–N163": 1.99, "Al172–H164": 2.44}, "bonded_neighbours_Å": {"N163": "H165 1.02, H164 1.03, Al172 1.99, Ta159 2.21", "H164": "N163 1.03", "Al172": "C173 1.98, C177 2.00, C181 2.00, N163 1.99", "C173": "H175 1.10, H174 1.10, H176 1.10, Al172 1.98"}, "bader_charges_e": {"N163": -1.55, "H164": 0.42, "Al172": 2.31, "C173": -0.66, "sum over the atoms from the gas": -0.03}, "gap_eV": {"r²SCAN+rVV10": 3.02, "HSE06-D3(BJ)": 3.95}, "dipole_e_Å": -0.11}, {"state": "the path's start", "is": "a minimum", "energy_eV": -1.48, "lengths_Å": {"H165–C173": 2.63, "Al172–N163": 3.36, "N163–H165": 1.01, "Al172–C173": 2.05}, "other_bonds_since_the_reactants": "Ta159–C173 and N160–Al172 formed"}, {"state": "saddle 1", "is": "a saddle", "energy_eV": -0.93, "lengths_Å": {"H165–C173": 2.56, "Al172–N163": 2.3, "N163–H165": 1.01, "Al172–C173": 2.24}, "angles_deg": {"N163–H165–C173": 84, "Al172–C173–H165": 66, "H165–N163–Al172": 96, "C173–Al172–N163": 71}, "bonded_neighbours_Å": {"N163": "H165 1.01, H164 1.02, Ta159 2.09, Al172 2.30", "H165": "N163 1.01", "Al172": "N160 1.92, N163 2.30, C181 2.00, C177 2.00, C173 2.24", "C173": "H174 1.09, H175 1.10, H176 1.11, Al172 2.24, Ta159 2.40"}, "bader_charges_e": {"N163": -1.47, "H165": 0.41, "Al172": 2.35, "C173": -0.56}, "gap_eV": {"r²SCAN+rVV10": 2.91, "HSE06-D3(BJ)": 3.83}, "dipole_e_Å": 0.09, "other_bonds_since_the_reactants": "Ta159–C173 and N160–Al172 formed"}, {"state": "intermediate 1", "is": "a minimum", "energy_eV": -1.74, "lengths_Å": {"H165–C173": 2.83, "Al172–N163": 1.93, "N163–H165": 1.02, "Al172–C173": 3.11}, "other_bonds_since_the_reactants": "Ta159–C173 and N160–Al172 formed"}, {"state": "intermediate 2", "is": "a minimum", "energy_eV": -1.75, "lengths_Å": {"H165–C173": 2.82, "Al172–N163": 1.93, "N163–H165": 1.02, "Al172–C173": 3.11}, "bonded_neighbours_Å": {"N163": "H165 1.02, H164 1.02, Al172 1.93, Ta159 2.29", "H165": "N163 1.02", "Al172": "N163 1.93, N160 1.94, C181 1.98, C177 2.00", "C173": "H174 1.09, H176 1.10, H175 1.10, Ta159 2.25"}, "bader_charges_e": {"N163": -1.57, "H165": 0.43, "Al172": 2.35, "C173": -0.42}, "gap_eV": {"r²SCAN+rVV10": 3.14, "HSE06-D3(BJ)": 4.08}, "dipole_e_Å": -0.07, "other_bonds_since_the_reactants": "Ta159–C173 and N160–Al172 formed"}, {"state": "saddle 2", "is": "a saddle", "energy_eV": -0.6, "lengths_Å": {"H165–C173": 1.51, "Al172–N163": 1.88, "N163–H165": 1.28, "Al172–C173": 3.45}, "angles_deg": {"N163–H165–C173": 162, "Al172–C173–H165": 36, "H165–N163–Al172": 97, "C173–Al172–N163": 53}, "imaginary_wavenumber_per_cm": 1291, "bonded_neighbours_Å": {"N163": "H164 1.01, H165 1.28, Al172 1.88, Ta159 2.09", "H165": "N163 1.28, Ta159 2.02", "Al172": "N163 1.88, N160 1.95, C181 1.97, C177 1.99", "C173": "H174 1.09, H175 1.09, H176 1.10, Ta159 2.52"}, "bader_charges_e": {"N163": -1.62, "H165": 0.35, "Al172": 2.35, "C173": -0.37}, "gap_eV": {"r²SCAN+rVV10": 2.98, "HSE06-D3(BJ)": 3.92}, "dipole_e_Å": -0.07, "other_bonds_since_the_reactants": "Ta159–H165, Ta159–C173 and N160–Al172 formed"}, {"state": "the path's end", "is": "a minimum", "energy_eV": -2.43, "lengths_Å": {"H165–C173": 1.09, "Al172–N163": 1.87, "N163–H165": 2.94, "Al172–C173": 4.64}, "bonded_neighbours_Å": {"N163": "H164 1.01, Al172 1.87, Ta159 1.93", "H165": "C173 1.09", "Al172": "N163 1.87, N160 1.94, C181 1.97, C177 1.99", "C173": "H176 1.09, H174 1.09, H165 1.09, H175 1.09"}, "bader_charges_e": {"N163": -1.64, "H165": -0.05, "Al172": 2.35, "C173": 0.01}, "gap_eV": {"r²SCAN+rVV10": 3.26, "HSE06-D3(BJ)": 4.19}, "dipole_e_Å": -0.02, "other_bonds_since_the_reactants": "N160–Al172 formed"}, {"state": "the surface after the step", "is": "a minimum", "lengths_Å": {"Al172–N163": 1.87}, "bonded_neighbours_Å": {"N163": "H164 1.01, Al172 1.87, Ta159 1.93", "Al172": "N163 1.87, N160 1.94, C181 1.97, C177 1.99"}, "bader_charges_e": {"N163": -1.64, "Al172": 2.35}, "gap_eV": {"r²SCAN+rVV10": 3.28, "HSE06-D3(BJ)": 4.22}, "band_edges_from_the_vacuum_eV": {"r²SCAN+rVV10": {"highest_filled": -5.19, "lowest_empty": -1.91}, "HSE06-D3(BJ)": {"highest_filled": -5.79, "lowest_empty": -1.57}}, "dipole_e_Å": -0.03, "other_bonds_since_the_reactants": "N160–Al172 formed"}, {"state": "the leaving gas", "is": "a molecule of CH₄", "lengths_Å": {"H165–C173": 1.09}, "bonded_neighbours_Å": {"H165": "C173 1.09", "C173": "H165 1.09, H175 1.09, H176 1.09, H174 1.09"}, "bader_charges_e": {"H165": 0.02, "C173": 0.09}, "homo_lumo_gap_eV": {"r²SCAN+rVV10": 9.67, "HSE06-D3(BJ)": 10.16}}]}, "structures": {"about": "Positions in Å of the reacting groups and the atoms that hold them, with the vacuum along +z. The slab is periodic in its plane, so two bonded atoms may be printed a cell apart. The minima and saddles are r²SCAN+rVV10's.", "the path's start": "Ta159 2.05 8.94 16.33; N160 0.34 7.60 16.35; N163 3.40 7.48 16.48; H164 3.85 7.08 15.67; H165 3.66 6.96 17.31; Al172 0.54 6.90 18.14; C173 1.97 8.12 18.95; H174 1.39 8.64 19.72; H175 2.68 8.89 18.61; H176 2.61 7.39 19.45; C177 1.17 5.03 17.92; H178 1.94 4.95 17.14; H179 0.35 4.36 17.64; H180 1.60 4.60 18.83; C181 -1.17 7.17 19.10; H182 -1.12 6.89 20.15; H183 -1.50 8.22 19.08; H184 -1.98 6.58 18.66", "saddle 1": "Ta159 2.10 9.06 16.38; N160 0.26 7.78 16.40; N163 2.99 7.17 16.45; H164 3.25 6.66 15.61; H165 3.66 6.93 17.17; Al172 1.11 6.64 17.68; C173 2.16 8.36 18.67; H174 1.45 8.83 19.35; H175 3.06 8.99 18.64; H176 2.55 7.46 19.19; C177 1.60 4.72 17.44; H178 2.11 4.45 16.50; H179 0.75 4.05 17.58; H180 2.31 4.46 18.24; C181 -0.22 6.60 19.17; H182 0.22 6.26 20.12; H183 -0.70 7.56 19.39; H184 -1.02 5.88 18.94", "saddle 2": "Ta159 2.00 9.08 16.40; N160 0.44 7.46 16.90; N163 3.00 7.41 17.17; H164 4.00 7.32 17.06; H165 2.78 8.26 18.09; Al172 1.68 6.17 17.68; C173 2.14 9.36 18.91; H174 1.12 9.15 19.23; H175 2.27 10.44 18.91; H176 2.79 8.97 19.70; C177 1.88 4.33 16.95; H178 2.15 4.17 15.90; H179 0.99 3.72 17.16; H180 2.69 3.88 17.55; C181 1.32 6.03 19.61; H182 2.20 5.67 20.15; H183 1.01 6.96 20.11; H184 0.53 5.30 19.81", "the path's end": "Ta159 2.24 9.11 16.32; N160 0.37 7.81 16.71; N163 2.88 7.55 17.26; H164 3.86 7.37 17.43; H165 3.47 9.26 19.58; Al172 1.37 6.64 17.88; C173 3.33 10.16 20.18; H174 2.26 10.32 20.31; H175 3.77 11.02 19.68; H176 3.79 10.03 21.16; C177 1.42 4.69 17.46; H178 2.01 4.42 16.57; H179 0.44 4.22 17.36; H180 1.91 4.19 18.31; C181 0.81 7.05 19.73; H182 1.59 6.80 20.46; H183 0.59 8.12 19.87; H184 -0.08 6.50 20.04"}, "run_times": ["search for the lowest product with the learned potential PET-MAD and D3(BJ), 6 runs (165 to 184 atoms): 679 to 1,334 s each on 16 vCPUs (AMD EPYC, Intel Xeon).", "first guesses at the step's saddles with the learned potential PET-MAD and D3(BJ), 6 runs (165 to 184 atoms): 619 to 1,284 s each on 16 vCPUs (AMD EPYC, Intel Xeon).", "relaxations with a learned potential, and not DFT, 7 runs (163 to 184 atoms): 26 to 55 s each on one shared H100.", "checks of the proposed structures with the learned potential PET-MAD and D3(BJ), 7 runs (165 to 184 atoms): 49 to 438 s each on 8 vCPUs (AMD EPYC, Intel Xeon).", "search for the step's paths with the learned potential PET-MAD and D3(BJ) (184 atoms): 6,667 s on 16 vCPUs (AMD EPYC).", "searches for saddles and their ends with a learned potential, and not DFT, 3 runs (184 atoms): 47 to 113 s each on one shared H100.", "single points of a molecule or a capped cluster in HSE06-D3(BJ), ωB97M-V, r²SCAN+rVV10, in a triple-zeta basis, in PySCF, 4 runs (5 to 24 atoms): 12 to 315 s each on 8 vCPUs (AMD EPYC).", "single points of a molecule or a capped cluster in HSE06-D3(BJ), ωB97M-V, r²SCAN+rVV10, in a triple-zeta basis, in PySCF, 5 runs (29 atoms): 248 to 347 s each on 16 vCPUs (AMD EPYC)."]}